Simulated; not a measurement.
{"formula": "Ca2ZnSi2O7", "space_group": "P-42_1m", "property": "relaxed structure and ground state", "method": {"name": "PBE+D3", "program": "dft", "in_general": "The crystal is relaxed with density functional theory in a plane-wave PAW code, using PBE+D3, with spin. That is PBE, a GGA functional, with the D3(BJ) correction for dispersion forces. DFT starts from a learned potential's guess (PET-MAD or PET-OMat) where that lies near the starting structure, and from the starting structure too where the guess goes far. A few collinear magnetic orders are tried wherever a moment survives, and the relaxation keeps the starting symmetry unless such an order lowers it. All this is at 0 K, for perfectly ordered crystals, without zero-point energy, spin–orbit coupling or a Hubbard U."}, "structure": {"cell": {"a": 7.83, "c": 5.003}, "sites": [["Ca", "4e", 0.1682, 0.6682, 0.4971], ["Zn", "2a", 0, 0, 0], ["Si", "4e", 0.3586, 0.8586, 0.0662], ["O", "2c", 0, 0.5, 0.8148], ["O", "4e", 0.358, 0.858, 0.745], ["O", "8f", 0.0825, 0.1846, 0.7764]], "relaxed_in": "PBE+D3", "starting_structure": "a measured one from the Crystallography Open Database", "before_relaxation": {"space_group": "P-42_1m", "cell": {"a": 7.828, "c": 5.014}, "sites": [["Ca", "4e", 0.1678, 0.6678, 0.4939], ["Zn", "2a", 0, 0, 0], ["Si", "4e", 0.3607, 0.8607, 0.0606], ["O", "2c", 0, 0.5, 0.8229], ["O", "4e", 0.36, 0.86, 0.7449], ["O", "8f", 0.0818, 0.1885, 0.7847]]}}, "values": {"volume_Å3_per_atom": 12.78, "density_g_per_cm3": 3.4, "formation_energy_eV_per_atom": -2.805, "band_gap_eV": 4.17, "least_direct_gap_eV": 4.41, "magnetic_order": "none"}, "measured": ["Measured at an unlisted temperature: a = 7.828 Å and c = 5.014 Å (Louisnathan, Zeitschrift für Kristallographie 130, 427, 1969; COD 9008187). The relaxed volume is 0.2% smaller. In the measured cell, the relaxed fractional coordinates put every atom within 0.06 Å of its measured place."], "notes_on_the_results": {"notes": ["Relaxed Ca₂ZnSi₂O₇: space group P-42_1m, 24 atoms in the primitive cell, 12.78 Å³ per atom, 3.40 g/cm³", "Neighbours: Ca has 8 O at 2.39 to 2.72 Å. Zn has 4 O at 1.94 Å [ZnO₄ tetrahedron]. Si has 4 O (1 at 1.61, 2 at 1.64 and 1 at 1.68 Å) [SiO₄ tetrahedron, angles 101 to 119°]. O1 has 2 Si at 1.68 Å (138° apart) and 2 Ca at 2.45 Å. O2 has 1 Si at 1.61 Å and 3 Ca (1 at 2.44 and 2 at 2.72 Å). O3 has 1 Si at 1.64 Å, 1 Zn at 1.94 Å (Si–O–Zn 116°) and 2 Ca at 2.39 and 2.67 Å. The shortest Ca–Si distance is 3.01 Å, Zn–Si 3.04 Å, Si–Si 3.13 Å, Ca–Ca 3.73 Å and Ca–Zn 3.83 Å.", "Formation energy: −2.805 eV per atom, from fcc Ca (space group Fm-3m), hcp Zn (space group P6_3/mmc), Si (space group Fd-3m) and O₂ molecules.", "Magnetism: no moments survive from a start with parallel spins.", "Band gap (PBE+D3): 4.17 eV, indirect, from Z to Γ. The least direct gap is 4.41 eV, at Γ."]}, "run_times": {"this_calculation": ["The learned potential PET-MAD, first guess at the structure, which DFT may not use (24 atoms): 10 s on 4 vCPUs (Intel Xeon).", "PBE+D3 single point, 2 runs (24 atoms): 19 s (45 k-points, spin-polarised) and 26 s (128 k-points) on 4 vCPUs (Intel Xeon).", "PBE+D3 relaxation (24 atoms, 45 k-points, 6 steps): 24 s on 4 vCPUs (Intel Xeon).", "PBE+D3 single point with band energies, 2 runs (24 atoms, 45 k-points): 19 s (bands at 13 k-points) and 30 s (bands at 38 k-points) on 4 vCPUs (Intel Xeon).", "s-dftd3, D3 dispersion energies at several volumes (24 atoms): 1 s on 4 vCPUs (AMD EPYC).", "Together these used 8.6 vCPU-minutes."]}}